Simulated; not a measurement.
{"formula": "AgMg2GaS4", "space_group": "I-42m", "property": "point defect", "of": {"defect": "Zn on Ga's site"}, "method": {"name": "HSE06 supercell at one k-point, with the atoms held where r²SCAN left them after a search in PBEsol, and corrected for its size", "program": "VASP 6.6.1, with our DFT code for the band gap and the permittivities, and pydefect 0.10.1 for the correction", "known_error": "Only two deep acceptors' levels were checked, which were 0.06 and 0.13 eV deeper than measured."}, "notes": ["Only the nearest neighbours are listed, so longer bonds may be left out.", "The remaining notes are on the crystal's structure and ground state.", "r²SCAN puts Cu's and Ag's filled d levels too high, so such a compound's gap is typically 0.6 to 1.1 eV too narrow, and can close."], "caution": "Some of these results are doubtful; see the notes after them.", "values": {"host_band_gap_eV": 3.27, "stable_charges": [0, -1], "transition_levels": [{"charges": "0/-1", "above_valence_band_eV": null, "below_conduction_band_eV": null}]}, "structure": {"cell": {"a": 5.737, "c": 10.749}, "sites": [["Ag", "2a", 0, 0, 0], ["Mg", "4d", 0, 0.5, 0.25], ["Ga", "2b", 0, 0, 0.5], ["S", "8i", 0.2285, 0.2285, 0.3763]], "relaxed_in": "r²SCAN", "starting_structure": "a calculated one from the Alexandria database"}, "ground_state": {"method": "r²SCAN", "program": "our DFT code", "energy_above_hull_meV_per_atom": 12, "magnetic_order": "none"}, "notes_on_the_results": {"notes": ["Charges from +3 to −1 were calculated, in a supercell of 48 atoms whose images lie 10.5 Å apart. There, at one mean-value k-point, away from Γ, VASP relaxed 17 defect structures with PBEsol, and then, with r²SCAN, the best at each charge that the defect held. A relaxation stops, often at its first step in the second functional, once it is predicted to gain under 4 meV more in the first or 8 meV in the second, and that gain is counted. One that runs out of steps may have up to 50 meV left. The size correction (after Kumagai and Oba) uses a static permittivity of 7.3.", "VASP then ran HSE06 on four of the defect's structures and on the perfect cell, with the atoms held. Those are the states that were stable in r²SCAN or might become so, and the hybrid hasn't tested any other charge. The valence-band top is the perfect cell's highest level, moved by r²SCAN's step from its k-point to the true top, and the gap of 3.3 eV is HSE06's by our DFT code.", "A carrier that is widely spread in r²SCAN isn't shown to be localised in the hybrid. In so small a cell its exchange with itself and the size correction then make its level too deep, so that isn't settled. In our tests such acceptors came out 0.15 to 0.35 eV deeper than measured.", "As the Fermi level rises through the gap, the defect's charge goes from 0 to −1. (0/−1) isn't settled, and came out 0.49 eV above the valence-band top and 2.78 eV below the conduction-band bottom. No positive state was found to be stable in the gap (though the crossing (+1/0) lies only 0.05 eV inside the valence band).", "Counting from the valence-band top, the study from r²SCAN's energies, in the same gap, has (+1/0) not settled; (0/−1) not settled. Not all of that study's levels are settled.", "At a charge of −1, it has 4 S at 2.33 Å, where Ga had 4 S at 2.28 Å. At a charge of 0, with one unpaired electron and 56% of the atoms' spin on two S and two Ag, it has 4 S at 2.32 Å, where Ga had 4 S at 2.28 Å.", "At a charge of 0 the structure wasn't relaxed in the hybrid, and may spread the hole too far in so polar a crystal, so its level may be deeper.", "In r²SCAN another spin lay about as low at a charge of +1. The hybrid wasn't run with that spin, so such a charge may be more stable than it seems here.", "HSE06 often makes so wide a gap too narrow, by a few tenths of an eV or, in the widest, by over 2 eV, so levels may lie further from one edge or both than is given, and one just inside the true gap may be missed."]}, "run_times": {"this_property": ["Our DFT code, r²SCAN single point (8 atoms, 75 k-points): 8 s on 4 vCPUs (Intel Xeon Platinum 8488C).", "Our DFT code, HSE06 single point with band energies (8 atoms, 75 k-points, bands at 1 k-point): 30 s on 16 vCPUs (AMD EPYC).", "Our DFT code, r²SCAN single point with band energies (8 atoms, 5×5×5 k-mesh, bands at 4 k-points): 5 s on 4 vCPUs (Intel Xeon 6975P-C).", "Our DFT code, r²SCAN DFPT Γ-point phonons, permittivity and Born charges with their ground state (8 atoms, 5×5×5 k-mesh, further k-points of its own for the field's response): 43 s on 4 vCPUs (AMD EPYC 9R45).", "pydefect, finite-size charge corrections, 28 runs: 2 to 4 s each on 4 vCPUs, summing to 70 s.", "Its runs, timed or not, include those on the perfect crystal, and the semilocal search for the defect's structures."]}}